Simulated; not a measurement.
{"formula": "TlAgMnCl6", "space_group": "P312", "property": "band gap", "method": {"name": "HSE06, without phonons or spin–orbit coupling, but for the values that name the coupling", "program": "dft", "known_error": "In our tests on 44 magnetic insulators of 3d metals, HSE06 missed the measured gap, mostly an edge of absorption, by 0.7 eV on average, and was usually too wide."}, "notes": ["Whether the gap is direct is judged in the zone of the magnetic cell, which is twice as large as the crystal's primitive cell and folds its bands.", "HSE06 can hold up moments and open a false gap in a compound that is really a metal, as many with one d electron or a mixed valence are.", "That is with the moments along c, and is only an estimate, since a magnet's band edges may be other states in the two methods.", "The remaining notes are on the crystal's structure and ground state.", "r²SCAN+U+rVV10 can choose the wrong magnetic order, or give one to a crystal that really has none."], "caution": "The crystal's structure or ground state is in some doubt; see the notes after the results.", "structure": {"cell": {"a": 6.473, "c": 5.894}, "sites": [["Tl", "1a", 0, 0, 0], ["Ag", "1d", "1/3", "2/3", 0.5], ["Mn", "1f", "2/3", "1/3", 0.5], ["Cl", "6l", 0.345, 0.0139, 0.75]], "relaxed_in": "r²SCAN+U+rVV10 (U = 1.7 eV on Mn)", "starting_structure": "a calculated one from the Alexandria database"}, "values": {"band_gap_eV": 0.99, "gap_type": "indirect", "least_direct_gap_eV": 1.22, "band_gap_with_spin_orbit_eV": 0.99, "sizes_of_the_largest_moments_within_atomic_spheres_μB": {"Mn": 4.49}}, "ground_state": {"method": "r²SCAN+U+rVV10", "program": "dft", "energy_above_hull_meV_per_atom": 31, "band_gap_eV": 0.22, "band_gap_with_spin_orbit_eV": 0.22, "magnetic_order": "antiferromagnetic"}, "notes_on_the_results": {"notes": ["Spin–orbit coupling doesn't change the gap in r²SCAN+U+rVV10 on this structure, and so is taken not to change HSE06's.", "The coupling changes the ground state's gap by at most a third, and on average narrows its direct gaps by under a third of the least one, so the bands are taken not to be inverted by it.", "The remaining notes are on the crystal's structure and ground state.", "The crystal's relaxation moved far from the starting structure."]}, "run_times": {"this_property": ["HSE06 single point with band energies, 3 runs (18 atoms, 18 k-points, spin-polarised): from 86 s (bands at 5 k-points) to 3.0 min (bands at 7 k-points) on 16 vCPUs, summing to 7.0 min.", "PBEsol+U single point, 2 runs (18 atoms, 12 k-points, spin-polarised): 16 to 20 s each on 4 vCPUs (Intel Xeon).", "PBEsol+U search for the lowest filling of the orbitals (18 atoms, 12 k-points, spin-polarised, light settings): 25 s on 4 vCPUs (Intel Xeon).", "Together these used 1.9 vCPU-hours."]}}